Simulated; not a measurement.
{"formula": "CdSe0.75Te0.25", "space_group": "P6_3mc", "property": "random alloy", "of": {"alloy": "CdSe1-xTex", "x": 0.25}, "method": {"name": "r²SCAN+rVV10 on a special quasirandom cell of 80 atoms, at 0 K and without the entropy of mixing; the gap is HSE06's without spin–orbit coupling, self-consistent on one k-point, plus what a dense mesh adds in the end members, and with degenerate band edges averaged", "program": "The DFT code, and icet 4.0 for the arrangement", "known_error": "In our tests on 14 alloys of tetrahedral semiconductors, the gap (with spin–orbit coupling, where that was calculated) was on average 0.2 eV narrower than the measured one (mostly at low temperature); outside the nitrides the bowing was on average 0.1 eV off, and usually too small; and six alloys' interaction parameters lay on average 0.03 eV from those fitted to phase diagrams, usually above."}, "notes": ["The distances are means over each shared site's 4 nearest atoms.", "The formation energy is relative to hcp Cd, trigonal Se and trigonal Te."], "structure": {"cell": {"a": 4.385, "c": 7.172}, "sites": [["Cd", "2b", "1/3", "2/3", 0], [{"Se": 0.75, "Te": 0.25}, "2b", "1/3", "2/3", 0.3752]], "relaxed_in": "r²SCAN+rVV10", "starting_structure": "one between the relaxed CdSe and CdTe, both begun in the structure of CdSe, which is a measured one from the Crystallography Open Database"}, "values": {"band_gap_eV": 1.45, "band_gap_with_spin_orbit_eV": 1.28, "gap_type": "direct", "valence_top_at": "Γ", "conduction_bottom_at": "Γ", "bowing_at_this_x_eV": 0.73, "bowing_with_spin_orbit_eV": 0.84, "end_members_gaps_in_this_structure_eV": {"CdSe": 1.58, "CdTe": 1.61}, "mixing_energy_meV_per_atom": 8.5, "interaction_parameter_eV_per_shared_site": 0.09, "formation_energy_eV_per_atom": -0.665, "density_g_per_cm3": 5.66, "volume_Å3_per_atom": 29.85, "volume_above_vegards_law_percent": -0.2, "mean_nearest_neighbour_distances_Å": {"Cd–Se": 2.65, "Cd–Te": 2.8}}, "ground_state": {"method": "r²SCAN+rVV10", "program": "dft", "energy_above_hull_meV_per_atom": 8}, "notes_on_the_results": {"notes": ["The gap with spin–orbit coupling is HSE06's, less the 0.17 eV that the coupling takes from r²SCAN+rVV10's gap in this cell.", "The structure is the supercell's average, in CdSe's symmetry, and the atoms lie up to 0.24 Å from its sites. A learned potential took the relaxation's first steps, and DFT finished it.", "Another structure of this formula, one from the Materials Project in space group Pmm2, lies 1 meV per atom below the crystal, which counts as a tie, and has nearly the same volume."]}, "run_times": {"this_property": ["r²SCAN+rVV10 single point, 6 runs (4 atoms): from 5 s (320 k-points) to 16 s (108 k-points, spin-polarised) on 4 vCPUs, summing to 57 s.", "r²SCAN+rVV10 relaxation, 2 runs (4 atoms): 16 s (108 k-points, 4 steps) and 21 s (75 k-points, 7 steps) on 4 vCPUs.", "r²SCAN+rVV10 relaxation (80 atoms, 2×2×2 k-mesh, 4 steps): 28 min on 16 vCPUs (AMD EPYC).", "r²SCAN+rVV10 single point with band energies, 6 runs (4 atoms): from 3 s (75 k-points, bands at 3 k-points) to 8 s (108 k-points, bands at 64 k-points) on 4 vCPUs, summing to 35 s.", "r²SCAN+rVV10 single point with band energies (80 atoms, 1 k-point, bands at 1 k-point): 3.5 min on 16 vCPUs (AMD EPYC).", "The learned potential PET-MAD, first guess at the structure, which DFT may not use (4 atoms): 13 s on 4 vCPUs (Intel Xeon).", "The learned potential PET-MAD, relaxations of the shaken end members, with the choice of their supercell (80 atoms): 26 s on 4 vCPUs (Intel Xeon).", "HSE06 single point with band energies, 4 runs (4 atoms, bands at 1 k-point): from 17 s to 44 s (both of those: 20 k-points) on 16 vCPUs, summing to 1.9 min.", "icet and the learned potential PET-MAD, search for a special quasirandom structure, and its relaxation to start DFT from (80 atoms): 23 s on 4 vCPUs (Intel Xeon).", "r²SCAN+rVV10+SOC single point with band energies, 2 runs (4 atoms, 20 k-points, bands at 1 k-point): 15 to 19 s each on 4 vCPUs (AMD EPYC).", "r²SCAN+rVV10+SOC single point with band energies (80 atoms, 1 k-point, bands at 1 k-point): 11 min on 32 vCPUs (AMD EPYC).", "HSE06 single point with unfolded bands (80 atoms, 1 k-point, bands at 1 k-point): 9.2 min on 32 vCPUs (AMD EPYC).", "Together these used 20 vCPU-hours.", "Its runs, timed or not, include those on its pure end members."]}}